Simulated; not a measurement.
{"series": "Defects on Sb's site in GaSb, at a charge of −2, as scatterers of heat", "what_changes": "the guest", "about": "These values are gathered from the members' own records, and the series may have further members that aren't given here. A pair of members is compared in the methods that have both. The methods disagree on it if two put it in opposite orders, each by more than any stated margin, and it's otherwise too close to tell if one is within that margin. Signs are counted likewise. A percentage is null where the mean size is within the margin. Agreement between methods doesn't show that they're right.", "quantities": [{"quantity": "the thermal resistivity that 1e20 defects per cm³ add at 300 K, in m K/kW", "methods_and_checks": ["Each value is from VASP's force constants in that method, our T-matrix for one defect, and phono3py's Boltzmann equation, with our own sum over the three lowest branches. HSE06 and PBEsol take part of their force constants from r²SCAN, so the three aren't independent. Scattering by free carriers is left out, and for dopants that give them the measured added resistivity is typically four times r²SCAN's. For other impurities r²SCAN's is typically off by a factor of 1.6, either way. Both missed our pass mark of 1.5. Defects nearly always lower the conductivity, so the tally of signs says little here."]}, {"quantity": "the fall in the conductivity, as a mean over directions, at 300 K with 1e20 defects per cm³, in per cent", "methods_and_checks": ["Each value is from VASP's force constants in that method, our T-matrix for one defect, and phono3py's Boltzmann equation, with our own sum over the three lowest branches. HSE06 and PBEsol take part of their force constants from r²SCAN, so the three aren't independent. Scattering by free carriers is left out, and for dopants that give them the measured added resistivity is typically four times r²SCAN's. For other impurities r²SCAN's is typically off by a factor of 1.6, either way. Both missed our pass mark of 1.5. Defects nearly always lower the conductivity, so the tally of signs says little here."]}, {"quantity": "the guest's mean stiffness against being moved alone, as a change in per cent from that of the atom that it replaces", "methods_and_checks": ["Each value is from VASP's force constants in that method, our T-matrix for one defect, and phono3py's Boltzmann equation, with our own sum over the three lowest branches. HSE06 and PBEsol take part of their force constants from r²SCAN, so the three aren't independent. Scattering by free carriers is left out, and for dopants that give them the measured added resistivity is typically four times r²SCAN's. For other impurities r²SCAN's is typically off by a factor of 1.6, either way. Both missed our pass mark of 1.5."]}]}